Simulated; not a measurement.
{"material": "ZnO with Cd on 8.33% of the cation sites, as a (0001) film at -1% biaxial strain", "series": ["ZnO with 4 X on cation sites, in a cell of 48 formula units, as a film at -1% strain: the element X changes", "ZnO with 4 Cd on cation sites, in a cell of 48 formula units, as a film: the strain changes", "ZnO with n Cd on cation sites, in a cell of 48 formula units, as a film at -1% strain: the number n changes"], "method": "Plane-wave PAW DFT in our DFT code, with static nuclei, in a neutral periodic cell of 48 formula units, Zn44Cd4O48. Structures were searched with the learned potential PET-MAD, which also proposed the steps, and relaxed on r²SCAN+rVV10's forces at the k-point (¼, ¼, ¼). Values in r²SCAN, PBEsol and LDA are each relaxed again in that functional, on its own lattice, and HSE06's are single points on the r²SCAN+rVV10 structures. Energies, gaps and charges are taken on four k-points that include Γ, after a search for lower electronic states, which also tries spin in the main method, and in the others if the gap is narrow. A gap is between the last filled and the first empty level there, a defect's included. The smooth cutoff is centred at 570 eV, or 510 eV in HSE06. The film is a bulk cell with no surfaces, whose plane is held at this strain from the same composition's stress-free wurtzite phase (positive is tensile). Its height is free. The cations are in one fixed quasi-random arrangement. Coordinations are Hoppe's effective ones, with their weighted bond lengths. The dopants' and vacancies' sites aren't searched again in the reversed state, so it can differ in energy. Uniform reversal is a climbing elastic band on which the columns of atoms along c are held in step. The atoms are otherwise free. A barrier is its top over the starting state. That top wasn't tested for a second unstable direction, so a lower way may lie beside it. The polarisation is half the charge that a reversal moves along c, by Berry phases. Those phases, and the images' and the reversed state's energies, are at (¼, ¼, ¼). The steepest slope is the field along c at which the band's own path would run downhill throughout. Nothing is relaxed in a field, so it only estimates the intrinsic coercive field. Real films switch by nuclei and moving walls, at lower fields. The free path holds no atoms, and its barrier depends on the cell's size. It was searched with PET-MAD, on which its way between the saddles rests. The other methods have only the saddle that is highest in the main one.", "known_errors": ["The checks against measurements give mean differences, for r²SCAN+rVV10 unless another method is named. Our marks were set beforehand. A value's is in brackets, and changes between compositions or stresses have to be within 50% of their size, with 80% going the right way.", "The polarisation, against the remanent one of AlScN, AlBN, AlYN, AlGdN, GaScN and ZnMgO films: 7% off on 15 values (mark 10%); the changes are 37% off; 6 of 6 go the right way. This met our marks.", "The steepest slope of a uniform reversal's energy against its polarisation, in stress-free cells, against alloy films' coercive fields: 4.0 times as large on 9 values (mark 50%). This missed our marks. In clamped AlScN it's 6 times. Films switch by nuclei and moving walls.", "That slope's relative changes, against those of coercive fields: the changes are 39% off; 12 of 14 go the right way. This met our marks.", "Barriers have no measured values. Other dopants weren't checked, nor the effects of vacancies.", "VASP's r²SCAN+rVV10 differs by 1% on 6 barriers (of 228 meV per formula unit on average).", "In undoped crystals, on 24 barriers (of 409 meV per formula unit on average), the differences from the RPA are 3% for r²SCAN+rVV10, 4% for r²SCAN, 8% for PBEsol, 4% for LDA and 2% for HSE06.", "The free path is searched twice, the second time harder, and the lower sound one is kept. ", "Our DFT code warns that the Berry phases' mesh is coarse, but 2×2×4 k-points changed 7 polarisations by 0.2% at most.", "Another quasi-random arrangement of the dopants changed 12 uniform barriers by 4% on average, and 19 meV per formula unit at most."], "starting_state": {"r²SCAN+rVV10": {"a_A": 3.224, "c_A": 5.29, "c_over_a": 1.641, "mean_u": 0.3748, "least_and_most_buckling_of_a_column_A": [0.57, 0.69], "volume_per_cation_site_A3": 23.81, "by_element": {"Zn": {"coordination": 4.0, "bond_A": 1.963, "bader_charge_e": 1.29}, "Cd": {"coordination": 4.0, "bond_A": 2.159, "bader_charge_e": 1.21}, "O": {"coordination": 3.9, "bond_A": 1.972, "bader_charge_e": -1.28}}, "mean_stress_in_the_plane_GPa": -2.1}, "gap_eV": {"r²SCAN+rVV10": 1.02, "HSE06": 2.34}}, "uniform_reversal": {"by the layered hexagonal structure": {"motion": "Each buckled layer flattens, and buckles the other way.", "barrier_meV_per_formula_unit": {"r²SCAN+rVV10": 288.1, "r²SCAN": 294.6, "PBEsol": 287.3, "LDA": 313.1, "HSE06": 354.7}, "polarisation_uC_per_cm2": {"r²SCAN+rVV10": 87.9, "r²SCAN": 87.1, "PBEsol": 87.9, "LDA": 90.7}, "steepest_slope_as_a_field_there_and_back_MV_per_cm": {"r²SCAN+rVV10": [44.8, 43.8], "r²SCAN": [30.5, 30.5], "PBEsol": [34.2, 33.7], "LDA": [43.6, 42.9]}, "reversed_state's_energy_meV_per_formula_unit": {"r²SCAN+rVV10": 0.0, "r²SCAN": 0.0, "PBEsol": 0.0, "LDA": 0.0}, "r²SCAN+rVV10": {"anions'_mean_travel_against_the_cations_A": 1.325, "effective_charge_of_an_anion_over_that_travel_e": -1.97, "images": {"charge_switched_uC_per_cm2": [0.0, 0.8, 2.1, 4.9, 9.2, 15.9, 26.8, 42.0, 58.8, 74.8, 88.0, 111.0, 131.1, 147.1, 159.0, 166.4, 170.8, 173.5, 175.1, 175.7], "energy_meV_per_formula_unit": [0.0, 3.1, 13.4, 32.2, 59.6, 95.6, 141.8, 197.5, 248.7, 280.2, 288.9, 263.2, 206.2, 147.8, 97.8, 59.8, 32.9, 14.2, 3.2, 0.0], "largest_force_left_eV_per_A": 0.07}}, "top": {"r²SCAN+rVV10": {"a_A": 3.224, "c_A": 4.789, "c_over_a": 1.485, "mean_u": 0.5001, "least_and_most_buckling_of_a_column_A": [0.0, 0.0], "volume_per_cation_site_A3": 21.55, "by_element": {"Zn": {"coordination": 3.3, "bond_A": 1.9, "bader_charge_e": 1.3}, "Cd": {"coordination": 4.1, "bond_A": 2.148, "bader_charge_e": 1.23}, "O": {"coordination": 3.2, "bond_A": 1.911, "bader_charge_e": -1.3}}, "mean_stress_in_the_plane_GPa": -18.5}, "gap_eV": {"r²SCAN+rVV10": 1.44, "HSE06": 2.71}}}}, "lowest_free_path_found": {"search": "PET-MAD relaxed 10 paths, towards 1 reversed state. The one that was kept, by its r²SCAN+rVV10 top, began as the route by the layered hexagonal structure, taken by single columns. It has 20 high summits in PET-MAD, of which r²SCAN+rVV10 refined 1.", "barrier_meV_per_formula_unit": {"r²SCAN+rVV10": 68.5, "r²SCAN": 61.6, "PBEsol": 59.0, "LDA": 67.4, "HSE06": 55.2}, "r²SCAN+rVV10": {"barrier_eV_per_cell": 3.29, "barrier_over_the_lowest_uniform_one": 0.24, "columns_at_the_top": {"under a fifth of the way": 15, "on their way": 1, "over four fifths of the way": 8}}, "top": {"r²SCAN+rVV10": {"a_A": 3.224, "c_A": 5.41, "c_over_a": 1.678, "mean_u": 0.4599, "least_and_most_buckling_of_a_column_A": [-0.74, 0.76], "volume_per_cation_site_A3": 24.35, "by_element": {"Zn": {"coordination": 3.9, "bond_A": 1.956, "bader_charge_e": 1.29}, "Cd": {"coordination": 4.0, "bond_A": 2.158, "bader_charge_e": 1.22}, "O": {"coordination": 3.9, "bond_A": 1.965, "bader_charge_e": -1.28}}, "mean_stress_in_the_plane_GPa": -3.1}, "gap_eV": {"r²SCAN+rVV10": 0.99, "HSE06": 2.32}}}, "changes": {"from": "ZnO with Cd on 8.33% of the cation sites, as a (0001) film at 0% biaxial strain", "the barrier to uniform reversal by the layered hexagonal structure, in meV per formula unit": {"r²SCAN+rVV10": 42.6, "r²SCAN": 51.6, "PBEsol": 45.9, "LDA": 50.5, "HSE06": 75.0, "methods_agree_on_the_sign": "yes"}, "the barrier on the lowest free path found, in meV per formula unit": {"r²SCAN+rVV10": 3.6, "r²SCAN": 2.4, "PBEsol": 1.8, "LDA": 2.7, "HSE06": -0.8, "methods_agree_on_the_sign": "too close to tell"}, "the polarisation that reverses by the layered hexagonal structure, in μC/cm²": {"r²SCAN+rVV10": 4.6, "r²SCAN": 4.3, "PBEsol": 4.3, "LDA": 4.6, "methods_agree_on_the_sign": "yes"}}, "r²SCAN+rVV10_structure_at_the_top_by_the_layered_hexagonal_structure": {"cell_A": [[9.672, 0.0, 0.0], [0.0, 11.168, 0.0], [0.0, 0.0, 9.578]], "fractional_positions": {"Zn": "0.9751 0.0050 0.9721; 0.1952 0.2530 0.9707; 0.0303 0.1676 0.2179; 0.1266 0.4133 0.2109; 0.9607 0.0059 0.4651; 0.1956 0.2527 0.4659; 0.0310 0.1654 0.7191; 0.1215 0.4080 0.7244; 0.9649 0.5032 0.9653; 0.1988 0.7520 0.9676; 0.0431 0.6579 0.2181; 0.1338 0.9084 0.2122; 0.9514 0.5054 0.4719; 0.2008 0.7524 0.4707; 0.0379 0.6586 0.7203; 0.1354 0.9149 0.7259; 0.3097 0.9996 0.9701; 0.5271 0.2519 0.9692; 0.3600 0.1619 0.2163; 0.4623 0.4100 0.2187; 0.5369 0.2555 0.4677; 0.3628 0.1605 0.7219; 0.2985 0.5047 0.9708; 0.5324 0.7523 0.9716; 0.3694 0.6612 0.2178; 0.4738 0.9162 0.2215; 0.5429 0.7552 0.4668; 0.3645 0.6699 0.7208; 0.4770 0.9142 0.7174; 0.6434 0.0012 0.9676; 0.8600 0.2526 0.9689; 0.6938 0.1648 0.2172; 0.7976 0.4098 0.2168; 0.6415 0.0067 0.4708; 0.8686 0.2552 0.4674; 0.7019 0.1603 0.7200; 0.7963 0.4108 0.7194; 0.6336 0.5031 0.9659; 0.8696 0.7540 0.9633; 0.8096 0.9188 0.2189; 0.6325 0.5086 0.4693; 0.8801 0.7560 0.4755; 0.7022 0.6671 0.7196; 0.8105 0.9122 0.7194", "Cd": "0.2895 0.0015 0.4690; 0.4508 0.4137 0.7149; 0.2778 0.5062 0.4662; 0.7201 0.6635 0.2176", "O": "0.9783 0.0086 0.2115; 0.1939 0.2548 0.2177; 0.0289 0.1594 0.4745; 0.1039 0.3981 0.4601; 0.9753 0.0053 0.7259; 0.1967 0.2550 0.7189; 0.0251 0.1672 0.9626; 0.1354 0.4132 0.9755; 0.9633 0.5059 0.2124; 0.2020 0.7512 0.2188; 0.0364 0.6537 0.4729; 0.1115 0.8985 0.4646; 0.9639 0.5028 0.7248; 0.1941 0.7573 0.7197; 0.0303 0.6619 0.9657; 0.1431 0.9131 0.9736; 0.3059 0.0005 0.2158; 0.5230 0.2501 0.2139; 0.3642 0.1759 0.4713; 0.4745 0.4146 0.4629; 0.3088 0.9992 0.7235; 0.5313 0.2416 0.7229; 0.3571 0.1630 0.9671; 0.4680 0.4135 0.9707; 0.2995 0.5033 0.2141; 0.5263 0.7556 0.2156; 0.3704 0.6744 0.4739; 0.4840 0.9138 0.4720; 0.2731 0.5193 0.7236; 0.5313 0.7528 0.7227; 0.3629 0.6634 0.9651; 0.4789 0.9138 0.9669; 0.6439 0.0022 0.2161; 0.8601 0.2518 0.2222; 0.6984 0.1652 0.4643; 0.7947 0.4109 0.4662; 0.6473 0.0002 0.7225; 0.8614 0.2537 0.7142; 0.6923 0.1639 0.9730; 0.8025 0.4123 0.9701; 0.6317 0.4945 0.2119; 0.8950 0.7696 0.2257; 0.7058 0.6642 0.4729; 0.8042 0.9109 0.4694; 0.6419 0.5080 0.7232; 0.8694 0.7525 0.7131; 0.6990 0.6642 0.9641; 0.8125 0.9131 0.9691"}}, "run_times": ["one route's r²SCAN+rVV10 relaxations and elastic bands in our DFT code, with starts and steps from PET-MAD (96 atoms): 2,219 s on 8 vCPUs (AMD EPYC 9755).", "a search for paths with PET-MAD, and its r²SCAN+rVV10 saddles in our DFT code, 2 runs (96 atoms): 2,169 to 3,564 s each on 16 vCPUs (AMD EPYC 9755, Intel Xeon 6975P-C).", "r²SCAN+rVV10 single points in our DFT code, with a search for lower electronic states and Bader charges (96 atoms): 476 s on 8 vCPUs (AMD EPYC 9755).", "the phases, bands and saddle relaxed again in r²SCAN, in our DFT code, with steps from PET-MAD (96 atoms): 1,913 s on 8 vCPUs (AMD EPYC 9755).", "r²SCAN single points in our DFT code, with a search for lower electronic states (96 atoms): 129 s on 8 vCPUs (AMD EPYC 9755).", "the phases, bands and saddle relaxed again in PBEsol, in our DFT code, with steps from PET-MAD (96 atoms): 3,042 s on 8 vCPUs (AMD EPYC 9755).", "PBEsol single points in our DFT code, with a search for lower electronic states (96 atoms): 506 s on 8 vCPUs (AMD EPYC 9755).", "the phases, bands and saddle relaxed again in LDA, in our DFT code, with steps from PET-MAD (96 atoms): 939 s on 8 vCPUs (AMD EPYC 9755).", "LDA single points in our DFT code, with a search for lower electronic states (96 atoms): 280 s on 8 vCPUs (AMD EPYC 9755).", "HSE06 single points in our DFT code, with a search for lower electronic states (96 atoms): 31 s on one H100.", "r²SCAN+rVV10 single points in our DFT code, with a search for lower electronic states and Berry phases (96 atoms): 419 s on 8 vCPUs (AMD EPYC 9755).", "r²SCAN single points in our DFT code, with a search for lower electronic states and Berry phases (96 atoms): 452 s on 8 vCPUs (AMD EPYC 9755).", "PBEsol single points in our DFT code, with a search for lower electronic states and Berry phases (96 atoms): 362 s on 8 vCPUs (AMD EPYC 9755).", "LDA single points in our DFT code, with a search for lower electronic states and Berry phases (96 atoms): 238 s on 8 vCPUs (AMD EPYC 9755)."]}